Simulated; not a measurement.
{"formula": "Zn", "space_group": "C2/m", "property": "optical response and colour of a metal", "method": {"name": "r²SCAN", "program": "dft", "known_error": "In our tests on 21 metals, its reflectance near 633 nm missed the measured one by 4 percentage points in the median, but by 19 to 28 in copper, TiN and AuAl₂, and in an earlier test by 38 in VN."}, "notes": ["The spectrum is that of independent particles, without local fields or spin–orbit coupling. The free electrons' damping isn't calculated, but taken as 0.1 eV. The transitions between bands are smeared by 0.1 eV, and their lifetimes, which would smooth peaks and dips, are left out.", "A reflectance is a flat surface's at normal incidence, and the colour is that of its mirror reflection in daylight. They and ε are means over polarisations. The film is free-standing and has that mean ε, and the sunlight is AM1.5G. The sphere is far smaller than the wavelength, and a value for a range is a mean over photon energy.", "The lowest plasmon is taken as the first energy at which ε₁ rises through zero with an ε₂ under 2, or under 5 if that zero is sharp. The strongest peak of energy loss can lie far higher. Over 8 eV ε₁ often grazes zero, so the plasmon can be many eV wide, and another zero could have counted. Its energy hasn't been tested against measurement."], "values": {"unscreened_plasma_energy_of_free_electrons_eV": 8.74, "least_unscreened_plasma_energy_over_polarisations_eV": 8.12, "polarisation_of_plasmon_and_onset": "in the direction in which the crystal conducts best", "lowest_plasmon_eV": 12.32, "interband_onset_eV": null, "reflectance_percent": {"450 nm": 84, "550 nm": 77, "633 nm": 74, "650 nm": 73}, "permittivity_at_633_nm": {"ε1": -13, "ε2": 57}, "interband_ε2": {"0.5 eV": 28, "0.75 eV": 10, "1 eV": 18, "1.25 eV": 26, "1.5 eV": 36, "2 eV": 55, "3 eV": 13, "5 eV": 1.6}, "plasmonic_quality_−ε1/ε2_at_633_nm": 0.23, "colour_CIELAB": {"L*": 90, "a*": 0, "b*": -5, "C*": 5}, "sunlight_absorbed_by_an_opaque_piece_percent": 23, "daylight_through_a_10_nm_film_percent": 6, "width_of_hyperbolic_range_eV": 0.0, "absorption_of_a_small_sphere_in_water_um2_per_um3": {"400 to 700 nm": 4.4, "700 to 1350 nm": 3.3}, "mean_interband_ε2_from_800_to_2500_nm": 22}, "measured": ["Measured on Zn (P63/mmc): plasma energy 10 eV.", "Measured on Zn (P63/mmc): plasma energy 10.01 eV."], "structure": {"cell": {"a": 5.131, "b": 2.638, "c": 6.817, "beta": 110.23}, "sites": [["Zn", "2a", 0, 0, 0], ["Zn", "4i", 0.2388, 0, 0.6636]], "relaxed_in": "r²SCAN", "starting_structure": "a calculated one from the Alexandria database"}, "ground_state": {"method": "r²SCAN", "program": "dft", "energy_above_hull_meV_per_atom": 11, "magnetic_order": "none"}, "notes_on_the_results": {"notes": ["The free electrons' plasma energy is 8.74 eV (9.5 at 19° from a, 8.5 along b and 8.1 at 39° from c). The plasmon is given for light polarised in the direction in which the crystal conducts best. With the transitions between bands, the lowest plasmon lies at 12.32 eV, where that polarisation's ε₁ rises through zero and ε₂, with the free electrons' part, is 0.75.", "Up to 8 eV, the mean ε₂ of the transitions between bands has a local peak of 56 at 1.9 eV. For light polarised in the direction in which the crystal conducts best, the ε₂ of the transitions between bands is already over 1 at 0.3 eV, the lowest energy that is looked at, so no onset is given. A clear window, in which it stays under 1 just above the plasmon, is looked for only where the plasmon lies under 5 eV.", "At 633 nm, by axis, ε is −30 + 40i at 16° from a, −16 + 67i at 37° from c and 7.2 + 63i along b. Depending on the polarisation, the reflectance runs from 69 to 78%, a contrast of 9 points.", "Between 0.5 and 5 eV, a small sphere of it in water absorbs with its most prominent peak at 1.28 eV, where its cross-section for each volume is 10 μm² per μm³ and ε is −4.4 + 5.3i for the polarisation that absorbs most. By 5 eV that cross-section has risen further, to 48. The sphere's plasmon needs ε₁ near −3.5 and a small ε₂.", "From 1.11 eV to 2.02 eV, ε₁ is negative for one polarisation and positive for another. But to count as hyperbolic it has to be larger in size than ε₂ in both, and no such range is 0.05 eV wide. Within that stretch it comes nearest at 1.40 eV, where ε is −42 + 46i at 25° from a and 12 + 9.7i along b.", "The remaining notes are on the crystal's structure and ground state.", "Another structure of this formula, a measured one (COD 9008522) in space group P6_3/mmc, lies 11 meV per atom below the crystal."]}, "run_times": {"this_property": ["r²SCAN single point with independent-particle optics (3 atoms, 1,536 k-points, 34 bands, k·p interpolation between the k-points): 45 s on 4 vCPUs (AMD EPYC)."]}}